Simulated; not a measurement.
{"formula": "BaAg5In2", "space_group": "Immm", "property": "Bader charges", "method": {"name": "r²SCAN, with Bader's analysis of the density", "program": "our DFT code", "known_error": "In our tests on over 100 crystals, our DFT code's and VASP's mean charges of an element differed by 0.01 e in the median, and by about 0.3 e at most, in perchlorates, where our DFT code's match a calculation with all the electrons."}, "notes": ["Sites are numbered by element in the order of the structure's list, and are given only where an element's atoms differ by 0.05 e or more.", "A Bader charge is not an oxidation state: in a salt it's usually smaller, and in an alloy it also counts how the atoms share the space.", "Our own script averages the atoms' charges, and gives any maximum of the density on a bond between two like atoms of a non-metal or metalloid to those atoms.", "Electrons between the atoms, as in an electride, count as an atom's unless the density has a maximum there."], "structure": {"cell": {"a": 4.434, "b": 7.584, "c": 11.34}, "sites": [["Ba", "2a", 0, 0, 0], ["Ag", "2d", 0.5, 0, 0.5], ["Ag", "8l", 0, 0.1825, 0.372], ["In", "4j", 0.5, 0, 0.2525]], "relaxed_in": "r²SCAN", "starting_structure": "a calculated one from the Alexandria database"}, "values": {"mean_charges_e": {"Ba": 1.29, "Ag": -0.32, "In": 0.15}, "charges_of_unlike_sites_e": {"Ag1": -0.22, "Ag2": -0.34}, "mean_basin_volumes_Å3": {"Ba": 28.0, "Ag": 22.9, "In": 24.0}}, "ground_state": {"method": "r²SCAN", "program": "our DFT code", "energy_above_hull_meV_per_atom": 89, "magnetic_order": "none"}, "run_times": {"this_property": ["Our DFT code, r²SCAN single point with Bader charges (8 atoms, 540 k-points): 30 s on 4 vCPUs (Intel Xeon)."]}}